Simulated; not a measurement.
{"formula": "Fe15O16", "space_group": "C2/m", "property": "relaxed structure and formation energy", "method": {"name": "r²SCAN+U (U = 2.5 eV on Fe)", "program": "dft", "known_error": "On oxides and halides with a U in our tests, it missed measured formation enthalpies by 0.03 eV per atom and volumes by 1% on average. Its competing phases and elements may have used any of our builds. Put on one zero, their energies agreed within 0.13 meV per atom in nine of ten, but about one magnetic run in fifty ended in another state."}, "notes": ["DFT took every step of the relaxation. No distortion of lower symmetry was looked for, except any that an order of spins or orbitals brings, so the crystal may be unstable against one.", "The hull is built from a list of measured and predicted phases of these elements, in the same method. Most of those were relaxed by a learned potential and then loosely by DFT, which in a few left the potential's cell as it was.", "The energies of the metals with a U, and of O₂, F₂ and Cl₂, each have a shift that is fitted to measured formation enthalpies.", "A label such as Fe1 counts that element's sites, in the structure's order.", "The formation energy is relative to Fe's fitted energy and O₂'s fitted energy.", "In our tests on oxides, the gap in r²SCAN with a U missed measured ones by 0.5 eV on average, and was about as often too wide as too narrow.", "r²SCAN+U can choose the wrong magnetic order, or give one to a crystal that really has none.", "With a U, an order of the d orbitals can distort a crystal far more than it really does."], "caution": "Some of these results are doubtful; see the notes after them.", "structure": {"cell": {"a": 10.532, "b": 6.138, "c": 10.669, "beta": 107.6}, "sites": [["Fe", "2a", 0, 0, 0], ["Fe", "2b", 0, 0.5, 0], ["Fe", "2c", 0, 0, 0.5], ["Fe", "4e", 0.25, 0.25, 0], ["Fe", "4i", 0.246, 0, 0.7447], ["Fe", "4i", 0.2495, 0, 0.2338], ["Fe", "4i", 0.3173, 0, 0.467], ["Fe", "8j", 0.0026, 0.249, 0.2557], ["O", "4i", 0.1157, 0, 0.8568], ["O", "4i", 0.1257, 0, 0.3806], ["O", "4i", 0.3801, 0, 0.12], ["O", "4i", 0.3845, 0, 0.6513], ["O", "8j", 0.1299, 0.2392, 0.1189], ["O", "8j", 0.1322, 0.2614, 0.6268]], "relaxed_in": "r²SCAN+U (U = 2.5 eV on Fe)", "before_relaxation": {"source": "a calculated one from the Materials Project", "space_group": "R-3m", "cell": {"a": 6.215, "c": 30.848}, "sites": [["Fe", "3a", 0, 0, 0], ["Fe", "3b", 0, 0, 0.5], ["Fe", "6c", 0, 0, 0.2414], ["Fe", "6c", 0, 0, 0.3202], ["Fe", "9d", 0.5, 0, 0.5], ["Fe", "18h", 0.1659, 0.8341, 0.5849], ["O", "6c", 0, 0, 0.1246], ["O", "6c", 0, 0, 0.3813], ["O", "18h", 0.1624, 0.8376, 0.7091], ["O", "18h", 0.1663, 0.8337, 0.2069]]}}, "values": {"formation_energy_eV_per_atom": -1.433, "energy_above_hull_meV_per_atom": 57, "band_gap_eV": 1.43, "gap_is_direct": false, "least_direct_gap_eV": 1.54, "density_g_per_cm3": 5.52, "volume_Å3_per_atom": 10.6, "magnetic_order": "ferrimagnetic", "kind_of_order_is_decided_in_this_method": true, "net_moment_μB_per_formula_unit": 2.0, "dimensions_of_bonding": 3, "is_polar": false, "nearest_neighbours_Å": {"Fe–O": 1.88}, "neighbours": {"Fe1, Fe2, Fe4 and Fe5": "6 O at 2.00 to 2.32 Å [FeO₆ octahedron, uneven bonds, angles 86 to 96°]", "Fe3": "6 O (2 at 2.10 and 4 at 2.28 Å) [FeO₆ octahedron]", "Fe6": "6 O at 2.08 to 2.32 Å and 1 Fe at 2.37 Å [FeO₆ octahedron, uneven bonds, angles 82 to 93°]", "Fe7": "4 O (1 at 1.88, 2 at 1.94 and 1 at 1.95 Å) and 1 Fe at 2.37 Å [FeO₄ tetrahedron, angles 98 to 120°]", "Fe8": "6 O at 2.01 to 2.26 Å [FeO₆ octahedron, uneven bonds, angles 86 to 95°]", "O1, O3 and O5": "6 Fe at 2.05 to 2.32 Å", "O2 and O6": "5 Fe at 1.94 to 2.32 Å", "O4": "4 Fe (1 at 1.88, 1 at 2.00 and 2 at 2.01 Å)"}, "lowest_mixture_of_other_formulas": [{"formula": "Fe3O4", "space_group": "Imma", "share_of_atoms": 0.903, "formation_energy_eV_per_atom": -1.65, "structure_is_from": "the Materials Project"}, {"formula": "Fe", "share_of_atoms": 0.097}], "energy_above_that_mixture_meV_per_atom": 57}, "notes_on_the_results": {"notes": ["The crystal's relaxation began in space group R-3m with 31 atoms in the primitive cell, and didn't keep that symmetry.", "Through its 4 to 6 O, each Fe shares a face with 0 to 1 Fe, edges with 0 to 12 Fe, and corners with 6 to 12 Fe (Fe–O–Fe 115 to 178°).", "Started from a learned potential's guess instead, DFT ends with 4 of the 31 atoms over 0.15 Å from the places that are given, by up to 0.16 Å for O, in a cell that is strained by up to 2%. That is 79 meV lower for all 31 atoms together.", "No other structure of this formula was found to lie lower.", "The lowest calculated mixture of competing phases rests on the fitted energy of Fe, with which that metal's compounds are usually off by 0.1 eV for each of its atoms, and seldom by over 0.3. Alloys and other metal-rich compounds of Fe are left out in r²SCAN+U, and one of them might lower the mixture.", "Occupations of the d shells' natural orbitals, out of 1 for each spin, with U = 2.5 eV on Fe: Fe3, majority 1.00 × 2, 0.99 × 2, 0.98 and minority 0.99, 0.13, 0.08, 0.05 × 2; Fe2, majority 1.00 × 2, 0.99 × 3 and minority 0.99, 0.15, 0.08, 0.05 × 2; Fe6, majority 1.00 × 3, 0.99 × 2 and minority 0.85, 0.15, 0.13, 0.05 × 2; Fe7, majority 1.00 × 2, 0.99 × 3 and minority 0.33, 0.21 × 2, 0.12 × 2. Other sites are left out.", "The electrons with a U may settle in several states, and this is the lowest that a search found in this cell. The orbitals with a U have less symmetry than the starting structure, and the atoms were free to follow.", "The band gap runs from the top of the valence bands at a point near k = (0, 0.45, 0) in the minority spin to the bottom of the conduction bands at a point near k = (0.63, 0, 0.06) in the other. The least direct gap within one spin lies at a point near k = (0.6, 0, 0.08). Here k is in the reciprocal axes of the conventional cell."]}, "run_times": {"relaxation_and_ground_state": ["The learned potential PET-OMat, first guess at the structure, which DFT may not use (31 atoms): 12 s on 4 vCPUs (AMD EPYC).", "r²SCAN+U single point, 2 runs (31 atoms, 32 k-points, spin-polarised): 80 to 98 s each on 4 vCPUs (AMD EPYC).", "r²SCAN+U single point, 4 runs (31 atoms, 32 k-points, spin-polarised): 4.1 to 4.7 min each on 16 vCPUs (AMD EPYC), summing to 17 min.", "r²SCAN+U search for the lowest filling of the orbitals, 4 runs (31 atoms, spin-polarised, light settings): from 7.0 min (15 k-points) to 22 min (16 k-points) on 16 vCPUs (AMD EPYC), summing to 54 min.", "r²SCAN+U search for the lowest filling of the orbitals, 2 runs (31 atoms, spin-polarised, light settings): 94 s (15 k-points) and 2.1 min (12 k-points) on 4 vCPUs (AMD EPYC).", "r²SCAN+U single point, 9 runs (31 atoms): from 18 s (30 k-points, light settings) to 3.1 min (32 k-points, spin-polarised) on 4 vCPUs (AMD EPYC), summing to 14 min.", "r²SCAN+U single point, 194 runs: from 10 s (31 atoms, 32 k-points, light settings) to 67 s (31 atoms, 30 k-points, spin-polarised, light settings) on 16 vCPUs, summing to 94 min.", "r²SCAN+U single point, with its SCF unconverged, 2 runs (31 atoms, 32 k-points, spin-polarised): 6.3 to 8.0 min each on 4 vCPUs (AMD EPYC).", "r²SCAN+U relaxation, 18 runs (31 atoms, spin-polarised): from 34 s (24 k-points, 5 steps) to 4.1 min (32 k-points, 17 steps) on 16 vCPUs (AMD EPYC), summing to 30 min.", "r²SCAN+U single point with band energies, 3 runs (31 atoms, 108 k-points, spin-polarised): from 36 s (bands at 26 k-points) to 56 s (bands at 80 k-points) on 16 vCPUs (AMD EPYC), summing to 2.1 min.", "Together these used 55 vCPU-hours."]}}